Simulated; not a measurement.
{"formula": "Ca2Ga2O5", "space_group": "Ima2", "property": "Seebeck coefficient against doping and temperature", "of": {"carriers": "electrons"}, "method": {"name": "Boltzmann equation at a constant relaxation time, on r²SCAN's bands with spin–orbit coupling", "program": "The DFT code and BoltzTraP2 26.3.1", "known_error": "In our only tests with gaps over 1 eV in r²SCAN, on three oxides and TiCoSb, whose gaps reach 2.2 eV, it fell short of all 14 measured coefficients, typically by a third."}, "notes": ["BoltzTraP2 interpolated the bands from 275 k-points that symmetry leaves distinct, and misses further points near the edges by about 1 meV.", "Each mass is that of one parabolic band with as many electrons and the same conductivity or Seebeck coefficient.", "The values without an axis are for grains of all orientations side by side.", "While one sign of carrier conducts, the coefficient depends on how the relaxation time changes with energy, and not on its length. The second set of values has scattering in proportion to the density of states, which in doped crystals missed measurements by more, nearly always falling short, and sometimes had the wrong sign.", "The highest power factor is sought among the dopings of 10¹⁷ to 10²¹ per cm³ that give the coefficient the carriers' own sign, and leave the Fermi level within 0.5 eV of the gap.", "Doping only moves the Fermi level in the static crystal's bands, which is crude at 10²¹ per cm³. Phonon drag and polarons are left out, and whether the crystal can be so doped or so heated isn't calculated.", "The remaining notes are on the crystal's structure and ground state.", "The gap in r²SCAN is typically 20 to 30% too narrow, by our tests."], "caution": "Some of these results are doubtful; see the notes after them.", "values": {"net_doping_per_cm3": [1e+18, 1e+19, 1e+20, 1e+21], "seebeck_coefficient_microvolt_per_K": {"300 K": [-352, -168, -48, null], "600 K": [-443, -249, -91, null], "900 K": [-496, -301, -127, null]}, "seebeck_coefficient_with_scattering_by_density_of_states_microvolt_per_K": {"300 K": [-303, -128, -28, null], "600 K": [-393, -203, -58, null], "900 K": [-445, -251, -86, null]}, "seebeck_coefficient_by_axis_microvolt_per_K": {"a": {"300 K": [-352, -168, -47, null], "600 K": [-442, -249, -91, null], "900 K": [-496, -301, -127, null]}, "b": {"300 K": [-352, -168, -47, null], "600 K": [-443, -249, -91, null], "900 K": [-496, -301, -127, null]}, "c": {"300 K": [-353, -168, -48, null], "600 K": [-443, -250, -91, null], "900 K": [-497, -301, -128, null]}}, "conductivity_over_relaxation_time_1e18_per_ohm_m_s": {"300 K": [0.083, 0.82, 7.6, null], "600 K": [0.08, 0.8, 7.5, null], "900 K": [0.078, 0.77, 7.3, null]}, "conductivity_over_relaxation_time_by_axis_1e18_per_ohm_m_s": {"a": {"300 K": [0.087, 0.86, 8.0, null], "600 K": [0.084, 0.84, 7.9, null], "900 K": [0.081, 0.81, 7.7, null]}, "b": {"300 K": [0.079, 0.78, 7.2, null], "600 K": [0.076, 0.76, 7.1, null], "900 K": [0.074, 0.74, 7.0, null]}, "c": {"300 K": [0.082, 0.81, 7.6, null], "600 K": [0.08, 0.79, 7.5, null], "900 K": [0.077, 0.77, 7.3, null]}}, "fermi_level_above_the_conduction_band_bottom_eV": {"300 K": [-0.04, 0.04, 0.22, null], "600 K": [-0.13, 0.0, 0.21, null], "900 K": [-0.25, -0.07, 0.19, null]}, "conductivity_mass_in_electron_masses": {"300 K": [0.34, 0.34, 0.37, null], "600 K": [0.35, 0.35, 0.38, null], "900 K": [0.36, 0.37, 0.38, null]}, "seebeck_mass_in_electron_masses": {"300 K": [0.33, 0.33, 0.34, null], "600 K": [0.34, 0.34, 0.35, null], "900 K": [0.34, 0.34, 0.35, null]}, "highest_power_factor_over_relaxation_time_1e10_W_per_m_K2_s": {"300 K": 2.4, "600 K": 6.6, "900 K": 12}, "doping_at_that_power_factor_per_cm3": {"300 K": 2e+19, "600 K": 5e+19, "900 K": 9e+19}, "seebeck_coefficient_at_that_power_factor_microvolt_per_K": {"300 K": -131, "600 K": -136, "900 K": -134}, "gap_of_these_bands_eV": 3.0}, "structure": {"cell": {"a": 14.581, "b": 5.57, "c": 5.351}, "sites": [["Ca", "8c", 0.1071, 0.0276, 0], ["Ga", "4a", 0, 0, 0.4884], ["Ga", "4b", 0.25, 0.5706, 0.0354], ["O", "4b", 0.25, 0.6238, 0.3855], ["O", "8c", 0.0142, 0.7458, 0.2401], ["O", "8c", 0.1411, 0.0702, 0.4581]], "relaxed_in": "r²SCAN", "starting_structure": "a calculated one from the Materials Project"}, "ground_state": {"method": "r²SCAN", "program": "dft", "energy_above_hull_meV_per_atom": 9, "magnetic_order": "none"}, "notes_on_the_results": {"notes": ["The bands have a gap of 3.00 eV, against a gap of 3.00 eV without spin–orbit coupling.", "Within 0.3 eV of their bottom, the conduction bands have minima at Γ (one valley).", "A null Seebeck coefficient at one doping is where the Fermi level would lie over 0.5 eV beyond the gap, which wasn't calculated."]}, "run_times": {"this_property": ["r²SCAN+SOC single point with band energies, 3 runs (18 atoms, 48 k-points): from 63 s (bands at 40 k-points) to 2.2 min (bands at 156 k-points) on 16 vCPUs (AMD EPYC), summing to 5.0 min.", "BoltzTraP2, band interpolation and Boltzmann transport (18 atoms, 18 bands, 275 irreducible k-points): 7 s on 4 vCPUs (AMD EPYC).", "BoltzTraP2, band interpolation and search for valleys (18 atoms, 18 bands, 275 irreducible k-points): 3 s on 4 vCPUs (AMD EPYC).", "Together these used 80 vCPU-minutes."]}}